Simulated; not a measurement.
{"formula": "Ca3WO6", "space_group": "R-3", "property": "point defect", "of": {"defect": "Ni on W's site", "site": ["W", "3a", 0, 0, 0]}, "method": {"name": "r²SCAN supercell at one k-point, searched from several starting structures in PBEsol, relaxed in VASP, given its energies by single points in our DFT code, corrected for its size, and set against HSE06's band edges", "program": "VASP 6.6.1 for the supercells' structures, with our DFT code for their energies, our DFT code for the band edges and the permittivity, and pydefect 0.10.1 for the correction", "known_error": "Twenty-nine levels of Ti to Cu, nearly all in tetrahedral semiconductors, were 0.2 eV from measured ones on average, but both in gaps of over 3.5 eV were 0.8 too high, and localised holes were up to 0.8 eV too deep; formation energies were 0.5 eV off for Schottky and Frenkel pairs, nearly all in halides, and a like calculation of neutral oxygen vacancies was 0.8 eV off. All those tests but the oxygen vacancies' had VASP's energies for the supercells, and not our DFT code's. The cells weren't relaxed again in our DFT code, which would usually change the energies only slightly. A capture's relaxation and emission peak are more sensitive to that."}, "notes": ["The remaining notes are on the crystal's structure and ground state.", "In a wide-gap oxide of Ti, V, Nb, Ta, Mo or W, the gap in r²SCAN is typically 0 to 15% below the measured edge of absorption, by our tests."], "caution": "Some of these results are doubtful; see the notes after them.", "values": {"host_band_gap_eV": 4.88, "stable_charges": [1, 0, -1, -2, -3, -4], "transition_levels": [{"charges": "+1/0", "above_valence_band_eV": 0.96, "below_conduction_band_eV": 3.92}, {"charges": "0/-1", "above_valence_band_eV": null, "below_conduction_band_eV": null}, {"charges": "-1/-2", "above_valence_band_eV": 2.18, "below_conduction_band_eV": 2.69, "kind": "hole localised at the defect"}, {"charges": "-2/-3", "above_valence_band_eV": 4.27, "below_conduction_band_eV": 0.61}, {"charges": "-3/-4", "above_valence_band_eV": 4.75, "below_conduction_band_eV": 0.13}], "formation_energy_with_fermi_level_at_valence_band_top_eV": {"+1": 2.61, "0": 3.57, "-1": 4.82, "-2": 7.0, "-3": 11.27, "-4": 16.02}, "formation_energy_with_fermi_level_in_mid_gap_eV": 2.13, "growth_for_these_energies": {"favours_the_defect": "most", "chemical_potentials_from_elements_at_0_K_eV": {"Ni": -1.26, "W": -8.06}, "in_equilibrium_with": ["O₂ gas at 1000 K and 1 bar", "solid CaO from the Materials Project", "solid Ca₃Ni₂O₆ (structure by analogy)"]}, "unpaired_electrons": {"+1": 1, "0": 2, "-1": 1, "-2": 0, "-3": 1, "-4": 2}, "capture_of_a_carrier": {"charge_before": -1, "captures": "electron", "zero_phonon_line_eV": 2.69, "relaxation_energy_eV": 0.83, "mean_phonon_energy_meV": 65, "huang_rhys_factor": 12.6, "classical_barrier_to_nonradiative_capture_eV": 1.05, "emission_peak_if_radiative_eV": 1.86, "emission_width_at_300_K_eV": 0.59}}, "structure": {"cell": {"a": 9.358, "c": 10.968}, "sites": [["Ca", "18f", 0.0415, 0.2697, 0.2057], ["W", "3a", 0, 0, 0], ["W", "3b", 0, 0, 0.5], ["O", "18f", 0.0261, 0.1773, 0.896], ["O", "18f", 0.0275, 0.1852, 0.4039]], "relaxed_in": "r²SCAN", "starting_structure": "a calculated one from the Alexandria database"}, "ground_state": {"method": "r²SCAN", "program": "our DFT code", "energy_above_hull_meV_per_atom": 0, "magnetic_order": "none"}, "notes_on_the_results": {"notes": ["Charges from +2 to −4 were calculated, in a supercell of 80 atoms whose images lie 11.0 Å apart. There, at one mean-value k-point, away from Γ, VASP relaxed 33 defect structures with PBEsol, and then, with r²SCAN, the best at each charge that the defect held. A relaxation stops, often at its first step in the second functional, once it is predicted to gain under 4 meV more in the first or 8 meV in the second, and that gain is counted. One that runs out of steps may have up to 50 meV left. The size correction (after Kumagai and Oba) uses a static permittivity of 12.3 to 14.2 by axis. Of two sites it is on the one that is lowest at a charge of −4, by 0.60 eV in PBEsol. Its other charges were started only there, and on another site its levels may differ.", "Aligned by the mean electrostatic potential, HSE06's valence-band top lies 0.71 eV below r²SCAN's, and its conduction-band bottom 0.45 eV above r²SCAN's, whose gap is 3.71 eV with the supercell's settings. These values leave out spin–orbit coupling, which narrows the ground state's gap by 0.07 eV. Unless it is said below, a deep level stays put while those edges move, so its depth changes by that edge's shift.", "The formation energies and levels are from single points in our DFT code with r²SCAN, at the same k-point, on the structures that VASP relaxed: the perfect cell's and the defect's at charges of +2, +1, 0, −1, −2, −3 and −4, and also as the trapped hole distorts it. The elements' energies are our DFT code's too, as the chemical potentials are. The structures, the spins, the orbitals that decide which states count and the relaxation that follows a capture are VASP's. So are r²SCAN's own gap and band edges above, and the energy by which the perfect crystal traps a carrier, which therefore compares only roughly with the energies here.", "The level (0/−1) isn't settled, since if the localised hole comes out too deep, it comes out too near the valence band. The crossing (0/−2) doesn't depend on that, and lies 1.72 eV above the valence-band top. At the level (−1/−2) the hole is localised on a pair of O that were 3.84 Å apart. Its energy is taken from the orbital that it empties, in the distorted cell with that orbital filled, since r²SCAN would spread it out, and moves with the valence-band top from r²SCAN to HSE06.", "At a charge of −4, with two unpaired electrons and 82% of the atoms' spin on one Ni, it has 6 O at 2.10 Å, where W had 6 O at 1.93 Å. At a charge of −3, with one unpaired electron and 75% of the atoms' spin on one Ni, it has 6 O at 1.94 to 2.12 Å, where W had 6 O at 1.93 Å. At a charge of −2, it has 6 O at 1.92 Å, where W had 6 O at 1.93 Å. At a charge of 0, with two unpaired electrons and 92% of the atoms' spin on six O, it has 6 O at 1.86 Å, where W had 6 O at 1.93 Å. At a charge of +1, with one unpaired electron and 68% of the atoms' spin on two O, it has 6 O at 1.81 to 1.92 Å, where W had 6 O at 1.93 Å, and 2 O atoms have moved 0.6 to 0.7 Å off their sites, and two O have formed a bond of 1.47 Å. At a charge of −1 the defect has the localised hole. It is shared by two O, which close from 3.84 to 3.65 Å and hold 32% of its orbital each.", "At a charge of −1 the defect can capture an electron from the conduction-band bottom, which frees 2.69 eV. The atoms then move, by 1.4 amu^½ Å in mass-weighted distance, and give 0.83 eV to phonons, so the emission peaks at 1.86 eV. Of that relaxation, 0.36 eV is the correction for the cell's size, mostly for the ions' polarisation beyond it. The motion and its forces are only those within the cell. By the forces that set off that motion, the phonons' mean energy is 65 meV, and so the Huang–Rhys factor is 13. That makes the band 0.55 eV wide at half its height in the cold, and 0.59 eV at 300 K. The two states' parabolas cross 1.1 eV up, which is the classical barrier to capture without light. Any error in HSE06's gap passes into these energies. Stiff modes rule the phonons' mean energy, so the Huang–Rhys factor is a lower bound. This isn't the light of a transition within Ni's own d or f shells, which wasn't calculated. The electron is taken from its band's edge, though by this method it first traps itself in this crystal, by 0.63 eV, which would lower the zero-phonon line by as much. In our tests in GaN, this method's emission peaks were 0.15 to 0.9 eV too low.", "Where Ni has a partly filled d or f shell, its levels are less sure, since r²SCAN misplaces such a shell. That near the conduction-band bottom, and at so high a charge, (−3/−4) may not lie in the gap at all, given the error of the correction for the cell's size.", "By this method a hole also traps itself in the perfect crystal, by 0.87 eV, so no more than the rest of its depth binds it to the defect.", "These numbers aren't settled, and are only for information. Counted from the valence-band top, the runs put the level (0/−1) at 1.25 eV.", "O₂ is taken as no richer than at 1000 K and 1 bar, and all else is at 0 K. With the Fermi level less than 1.37 eV below the conduction-band bottom its energy is below zero, so it would form until it had pushed the Fermi level back.", "The size correction reaches 3.0 eV, so the energy at a charge of −3 and −4 is less sure. The level (−3/−4) lies inside r²SCAN's own conduction band, and would leave the gap if it moved with that edge to HSE06's. By this method, the last hole at a charge of +1 is bound hardly more deeply, if at all, than one that traps itself in the perfect crystal, which gains 0.87 eV with its self-interaction avoided. So it may belong or pass to the host, and that charge may not be stable. By this method, the last electron at a charge of −3 and −4 is bound hardly more deeply, if at all, than one that traps itself in the perfect crystal, which gains 0.63 eV with its self-interaction avoided. So it may belong or pass to the host, and those charges may not be stable. Only the nearest neighbours are listed, so longer bonds may be left out. In such a compound of W, HSE06's gap may be too wide as well as too narrow, and the levels' depths err with it. The edges' error also passes into the formation energies of charged states, and of those with a shallow or localised carrier."]}, "run_times": {"this_property": ["Our DFT code, r²SCAN single point (20 atoms, 54 k-points): 12 s on 4 vCPUs (AMD EPYC).", "Our DFT code, HSE06 single point with band energies (20 atoms, 3×3×3 k-mesh, bands at 2 k-points): 48 s on 16 vCPUs (AMD EPYC).", "Our DFT code, r²SCAN single point with band energies (20 atoms, 81 k-points, bands at 4 k-points): 12 s on 4 vCPUs (AMD EPYC).", "Our DFT code, r²SCAN DFPT Γ-point phonons, permittivity and Born charges with their ground state (20 atoms, 54 k-points, further k-points of its own for the field's response): 42 s on 16 vCPUs (AMD EPYC).", "pydefect, finite-size charge corrections, 42 runs: 2 to 4 s each on 4 vCPUs, summing to 97 s.", "Our DFT code, r²SCAN single point, 9 runs (80 atoms, 1 k-point): from 39 s to 91 s (both of those: charged cell) on 4 vCPUs (Intel Xeon), summing to 10 min.", "Our DFT code, r²SCAN single point with band energies (20 atoms, 81 k-points, bands at 14 k-points): 21 s on 4 vCPUs (Intel Xeon).", "Its runs, timed or not, include those on the perfect crystal, and any on an element, but not those behind its hull of competing phases."]}}